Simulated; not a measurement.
{"formula": "Sr2GaAlS5", "space_group": "Cmc2_1", "property": "elastic stiffness", "method": {"name": "r²SCAN, from the stresses under strains of about 1% with the atoms relaxed, at 0 K", "program": "dft", "known_error": "In our tests of r²SCAN on semiconductors and insulators without moments, the bulk modulus was typically 6% from the measured one (167 crystals), and the shear modulus 4%, mostly too high (57)."}, "notes": ["The constants are the independent ones, in Voigt's notation, with x along a and y in the plane of a and b.", "The first three moduli are a polycrystal's, as Hill's means of Reuss's and Voigt's bounds, and they give the sound speeds and the Debye temperature. The hydrostatic bulk modulus is a single crystal's, in the limit of zero pressure. The minimum conductivity is Cahill's estimate of what vibrations alone would carry in the same solid fully disordered, at high temperature, and isn't the crystal's.", "An elastically stable crystal can still have unstable vibrations.", "The remaining notes are on the crystal's structure and ground state.", "The gap in r²SCAN is typically 20 to 30% too narrow, by our tests."], "structure": {"cell": {"a": 3.729, "b": 17.856, "c": 12.011}, "sites": [["Sr", "4a", 0, 0.1155, 0], ["Sr", "4a", 0, 0.1249, 0.3768], ["Ga", "4a", 0, 0.4378, 0.232], ["Al", "4a", 0, 0.2247, 0.6558], ["S", "4a", 0, 0.045, 0.6249], ["S", "4a", 0, 0.2848, 0.0244], ["S", "4a", 0, 0.3125, 0.2875], ["S", "4a", 0, 0.3494, 0.6849], ["S", "4a", 0, 0.4955, 0.3961]], "relaxed_in": "r²SCAN", "starting_structure": "a calculated one from the Alexandria database"}, "values": {"bulk_modulus_GPa": 53.1, "shear_modulus_GPa": 28.2, "young_modulus_GPa": 71.8, "poisson_ratio": 0.27, "elastically_stable": true, "elastic_constants_GPa": {"C11": 134, "C12": 38.1, "C13": 28.2, "C22": 60.0, "C23": 41.8, "C33": 83.9, "C44": 27.9, "C55": 33.8, "C66": 34.5}, "density_g_per_cm3": 3.59, "hydrostatic_bulk_modulus_GPa": 51.3, "bulk_modulus_bounds_GPa": [51.3, 54.9], "shear_modulus_bounds_GPa": [25.8, 30.5], "universal_anisotropy_index": 0.99, "bulk_over_shear_modulus": 1.88, "young_moduli_along_x_y_z_GPa": [109, 34.5, 54.8], "linear_compressibilities_along_x_y_z_per_TPa": [3.25, 10.8, 5.44], "longitudinal_sound_speed_km_per_s": 5.02, "transverse_sound_speed_km_per_s": 2.8, "mean_sound_speed_km_per_s": 3.12, "debye_temperature_K": 330, "minimum_lattice_thermal_conductivity_W_per_m_K": 0.75}, "ground_state": {"method": "r²SCAN", "program": "dft", "energy_above_hull_meV_per_atom": 82, "magnetic_order": "none"}, "run_times": {"this_property": ["r²SCAN relaxation in a fixed cell for the elastic constants, 7 runs (18 atoms, 81 k-points): from 19 s (4 steps) to 48 s (7 steps) on 16 vCPUs (AMD EPYC), summing to 4.5 min."]}}